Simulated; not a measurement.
{"formula": "MgAlSi", "space_group": "Pnma", "property": "Bader charges", "method": {"name": "r²SCAN, with Bader's analysis of the density", "program": "our DFT code", "known_error": "In our tests on over 100 crystals, our DFT code's and VASP's mean charges of an element differed by 0.01 e in the median, and by about 0.3 e at most, in perchlorates, where our DFT code's match a calculation with all the electrons."}, "notes": ["A Bader charge is not an oxidation state: in a salt it's usually smaller, and in an alloy it also counts how the atoms share the space.", "Our own script averages the atoms' charges, and gives any maximum of the density on a bond between two like atoms of a non-metal or metalloid to those atoms.", "Electrons between the atoms, as in an electride, count as an atom's unless the density has a maximum there."], "structure": {"cell": {"a": 6.566, "b": 3.998, "c": 8.003}, "sites": [["Mg", "4c", 0.038, 0.25, 0.1743], ["Al", "4c", 0.1392, 0.25, 0.5674], ["Si", "4c", 0.2586, 0.25, 0.8783]], "relaxed_in": "r²SCAN", "starting_structure": "a calculated one from the Materials Project"}, "values": {"mean_charges_e": {"Mg": 1.57, "Al": 1.34, "Si": -2.92}, "mean_basin_volumes_Å3": {"Mg": 6.5, "Al": 10.9, "Si": 35.1}}, "ground_state": {"method": "r²SCAN", "program": "our DFT code", "energy_above_hull_meV_per_atom": 77, "magnetic_order": "none"}, "run_times": {"this_property": ["Our DFT code, r²SCAN single point with Bader charges (12 atoms, 420 k-points): 16 s on 4 vCPUs (AMD EPYC)."]}}